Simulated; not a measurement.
{"formula": "VNiPt4", "space_group": "Cmmm", "property": "electric field gradients and quadrupole couplings", "method": {"name": "r²SCAN", "program": "our DFT code", "known_error": "These runs use our DFT code's usual PAW data, as the ground state did."}, "notes": ["The gradients are for atoms at rest. Vzz is the tensor's principal value of largest size. A coupling is the size of eQVzz/h, for the isotope's tabulated quadrupole moment Q (Stone, IAEA, INDC(NDS)-0833, 2021). A site's number counts its element's sites in the structure's order.", "Spin–orbit coupling is left out, which can move the gradients at and beside Pt. In our tests it moved some heavy elements' by next to nothing, and Bi's in Bi₂Se₃ by over half.", "The gradients are those of the magnetic state, whose order, uneven filling of the orbitals or slight distortion can give a site a gradient or an asymmetry that the structure's symmetry forbids. Where it makes a site's atoms differ, the largest is given. An NQR line leaves out the hyperfine field of that order, which would split it.", "The remaining notes are on the crystal's structure and ground state.", "r²SCAN can give a metal moments that are too large, or that the real one lacks, and can choose the wrong order."], "caution": "Some of these results are doubtful; see the notes after them.", "structure": {"cell": {"a": 3.854, "b": 11.361, "c": 3.867}, "sites": [["V", "2a", 0, 0, 0], ["Ni", "2c", 0.5, 0, 0.5], ["Pt", "4i", 0, 0.3481, 0], ["Pt", "4j", 0, 0.1571, 0.5]], "relaxed_in": "r²SCAN", "starting_structure": "a guess, made by putting other elements into another crystal's structure, and relaxing or resizing it with learned potentials"}, "values": {"sites": {"V": {"Vzz_1e21_V_per_m2": -1.02, "asymmetry": 0.43, "isotope": "51V", "quadrupole_coupling_size_MHz": 1.29, "highest_NQR_line_MHz": 0.27}, "Ni": {"Vzz_1e21_V_per_m2": 2.41, "asymmetry": 0.29, "isotope": "61Ni", "quadrupole_coupling_size_MHz": 9.44, "highest_NQR_line_MHz": 4.79}, "Pt1": {"Vzz_1e21_V_per_m2": -7.62, "asymmetry": 0.65, "Vzz_axis": "along c"}, "Pt2": {"Vzz_1e21_V_per_m2": -4.43, "asymmetry": 0.77, "Vzz_axis": "along a"}}}, "ground_state": {"method": "r²SCAN", "program": "our DFT code", "energy_above_hull_meV_per_atom": 0, "magnetic_order": "ferromagnetic"}, "notes_on_the_results": {"notes": ["By Löwdin's projections in our DFT code, Pt1's d orbitals hold 8.96 electrons, and dxy + dx²−y² − (dxz + dyz)/2 − dz² is 0.00, with z along the axis of Vzz; Pt2's d orbitals hold 8.95 electrons, and dxy + dx²−y² − (dxz + dyz)/2 − dz² is −0.01, with z along the axis of Vzz. These counts move charge from anions to cations, so they compare only between sites with like neighbours, and to about 0.03 electron. A positive imbalance makes Vzz more positive, but uneven p orbitals, which aren't counted, often outweigh it.", "The gradient at Pt1 and Pt2 is what is left of large parts that cancel.", "The gradient at Ni is less sure than the known error says. In our repeats of gradients over 0.3 × 10²¹ V/m² that passed our other checks, our DFT code's and VASP's sizes differed by over a quarter at 17 of 48 sites of Ni, against 4% of the sites of most other elements.", "At V and Ni, a coarser mesh of k-points may change the gradient by up to a quarter, or by 0.04 × 10²¹ V/m² where it is small.", "We haven't compared a gradient at Pt1 and Pt2 with measurement, so the known error doesn't cover it."]}, "run_times": {"this_property": ["Our DFT code, r²SCAN single point with electric field gradients (6 atoms, 4,500 k-points, spin-polarised): 58 s on 16 vCPUs (Intel Xeon).", "Our DFT code, r²SCAN single point with electric field gradients on a coarser k-mesh as a check (6 atoms, 2,112 k-points, spin-polarised): 4.0 min on 4 vCPUs (Intel Xeon).", "Our DFT code, r²SCAN single point (6 atoms, 1,280 k-points, spin-polarised): 57 s on 16 vCPUs (AMD EPYC).", "Together these used 46 vCPU-minutes."]}}